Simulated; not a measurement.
{"material": "AlN with B on 8.33% of the cation sites, as a (0001) film at +2% biaxial strain", "series": ["AlN with 4 X on cation sites, in a cell of 48 formula units, as a film at +2% strain: the element X changes", "AlN with n B on cation sites, in a cell of 48 formula units, as a film at +2% strain: the number n changes", "AlN with 4 B on cation sites, in a cell of 48 formula units, as a film: the strain changes", "Wurtzites with 4 B on cation sites, in a cell of 48 formula units, as a film at +2% strain: the host changes"], "method": "Plane-wave PAW DFT in our DFT code, with static nuclei, in a neutral periodic cell of 48 formula units, Al44B4N48. Structures were searched with the learned potential PET-MAD, which also proposed the steps, and relaxed on r²SCAN+rVV10's forces at the k-point (¼, ¼, ¼). Values in r²SCAN, PBEsol and LDA are each relaxed again in that functional, on its own lattice, and HSE06's are single points on the r²SCAN+rVV10 structures. Energies, gaps and charges are taken on four k-points that include Γ, after a search for lower electronic states, which also tries spin in the main method, and in the others if the gap is narrow. A gap is between the last filled and the first empty level there, a defect's included. The smooth cutoff is centred at 570 eV, or 510 eV in HSE06. The film is a bulk cell with no surfaces, whose plane is held at this strain from the same composition's stress-free wurtzite phase (positive is tensile). Its height is free. The cations are in one fixed quasi-random arrangement. Coordinations are Hoppe's effective ones, with their weighted bond lengths. The dopants' and vacancies' sites aren't searched again in the reversed state, so it can differ in energy. Uniform reversal is a climbing elastic band on which the columns of atoms along c are held in step. The atoms are otherwise free. A barrier is its top over the starting state. That top wasn't tested for a second unstable direction, so a lower way may lie beside it. The polarisation is half the charge that a reversal moves along c, by Berry phases. Those phases, and the images' and the reversed state's energies, are at (¼, ¼, ¼). The steepest slope is the field along c at which the band's own path would run downhill throughout. Nothing is relaxed in a field, so it only estimates the intrinsic coercive field. Real films switch by nuclei and moving walls, at lower fields. The free path holds no atoms, and its barrier depends on the cell's size. It was searched with PET-MAD, on which its way between the saddles rests. The other methods have only the saddle that is highest in the main one.", "known_errors": ["The checks against measurements give mean differences, for r²SCAN+rVV10 unless another method is named. Our marks were set beforehand. A value's is in brackets, and changes between compositions or stresses have to be within 50% of their size, with 80% going the right way.", "The polarisation, against the remanent one of AlScN, AlBN, AlYN, AlGdN, GaScN and ZnMgO films: 7% off on 15 values (mark 10%); the changes are 37% off; 6 of 6 go the right way. This met our marks.", "The steepest slope of a uniform reversal's energy against its polarisation, in stress-free cells, against alloy films' coercive fields: 4.0 times as large on 9 values (mark 50%). This missed our marks. In clamped AlScN it's 6 times. Films switch by nuclei and moving walls.", "That slope's relative changes, against those of coercive fields: the changes are 39% off; 12 of 14 go the right way. This met our marks.", "Barriers have no measured values. Other dopants weren't checked, nor the effects of vacancies.", "VASP's r²SCAN+rVV10 differs by 1% on 6 barriers (of 228 meV per formula unit on average).", "In undoped crystals, on 24 barriers (of 409 meV per formula unit on average), the differences from the RPA are 3% for r²SCAN+rVV10, 4% for r²SCAN, 8% for PBEsol, 4% for LDA and 2% for HSE06.", "The free path is searched twice, the second time harder, and the lower sound one is kept. ", "Our DFT code warns that the Berry phases' mesh is coarse, but 2×2×4 k-points changed 7 polarisations by 0.2% at most.", "Another quasi-random arrangement of the dopants changed 12 uniform barriers by 4% on average, and 19 meV per formula unit at most."], "starting_state": {"r²SCAN+rVV10": {"a_A": 3.122, "c_A": 4.848, "c_over_a": 1.553, "mean_u": 0.3867, "least_and_most_buckling_of_a_column_A": [0.5, 0.69], "volume_per_cation_site_A3": 20.47, "by_element": {"Al": {"coordination": 4.0, "bond_A": 1.902, "bader_charge_e": 2.5}, "B": {"coordination": 3.9, "bond_A": 1.674, "bader_charge_e": 2.17}, "N": {"coordination": 3.8, "bond_A": 1.869, "bader_charge_e": -2.47}}, "mean_stress_in_the_plane_GPa": 9.2}, "gap_eV": {"r²SCAN+rVV10": 4.54, "HSE06": 5.3}}, "uniform_reversal": {"by the layered hexagonal structure": {"motion": "Each buckled layer flattens, and buckles the other way.", "barrier_meV_per_formula_unit": {"r²SCAN+rVV10": 286.0, "r²SCAN": 289.7, "PBEsol": 261.6, "LDA": 267.6, "HSE06": 283.8}, "polarisation_uC_per_cm2": {"r²SCAN+rVV10": 129.7, "r²SCAN": 129.6, "PBEsol": 128.0, "LDA": 129.9}, "steepest_slope_as_a_field_there_and_back_MV_per_cm": {"r²SCAN+rVV10": [28.9, 29.0], "r²SCAN": [29.1, 29.2], "PBEsol": [26.4, 26.5], "LDA": [27.4, 27.5]}, "reversed_state's_energy_meV_per_formula_unit": {"r²SCAN+rVV10": 0.0, "r²SCAN": 0.0, "PBEsol": 0.1, "LDA": 0.0}, "r²SCAN+rVV10": {"anions'_mean_travel_against_the_cations_A": 1.098, "effective_charge_of_an_anion_over_that_travel_e": -3.02, "images": {"charge_switched_uC_per_cm2": [0.0, 8.1, 19.8, 37.7, 62.8, 94.4, 129.5, 165.3, 197.1, 222.0, 239.7, 251.3, 259.4], "energy_meV_per_formula_unit": [0.0, 15.6, 56.4, 121.8, 201.1, 264.4, 286.5, 263.6, 199.5, 121.0, 56.5, 15.5, 0.0], "largest_force_left_eV_per_A": 0.05}}, "top": {"r²SCAN+rVV10": {"a_A": 3.122, "c_A": 4.431, "c_over_a": 1.419, "mean_u": 0.4998, "least_and_most_buckling_of_a_column_A": [0.0, 0.0], "volume_per_cation_site_A3": 18.71, "by_element": {"Al": {"coordination": 3.8, "bond_A": 1.865, "bader_charge_e": 2.52}, "B": {"coordination": 3.0, "bond_A": 1.516, "bader_charge_e": 2.29}, "N": {"coordination": 3.2, "bond_A": 1.788, "bader_charge_e": -2.5}}, "mean_stress_in_the_plane_GPa": -13.4}, "gap_eV": {"r²SCAN+rVV10": 3.94, "HSE06": 4.66}}}}, "lowest_free_path_found": {"search": "PET-MAD relaxed 10 paths, towards 1 reversed state. The one that was kept, by its r²SCAN+rVV10 top, began as the route by the layered hexagonal structure, taken by single columns. It has 22 high summits in PET-MAD, of which r²SCAN+rVV10 refined 1.", "barrier_meV_per_formula_unit": {"r²SCAN+rVV10": 78.4, "r²SCAN": 74.9, "PBEsol": 76.8, "LDA": 80.2, "HSE06": 75.4}, "r²SCAN+rVV10": {"barrier_eV_per_cell": 3.76, "barrier_over_the_lowest_uniform_one": 0.27, "columns_at_the_top": {"under a fifth of the way": 6, "on their way": 1, "over four fifths of the way": 17}}, "top": {"r²SCAN+rVV10": {"a_A": 3.122, "c_A": 4.919, "c_over_a": 1.575, "mean_u": 0.5524, "least_and_most_buckling_of_a_column_A": [-0.68, 0.69], "volume_per_cation_site_A3": 20.77, "by_element": {"Al": {"coordination": 3.9, "bond_A": 1.895, "bader_charge_e": 2.5}, "B": {"coordination": 4.0, "bond_A": 1.666, "bader_charge_e": 2.18}, "N": {"coordination": 3.8, "bond_A": 1.862, "bader_charge_e": -2.47}}, "mean_stress_in_the_plane_GPa": 7.7}, "gap_eV": {"r²SCAN+rVV10": 4.2, "HSE06": 4.94}}}, "changes": {"from": "AlN with B on 8.33% of the cation sites, as a (0001) film at 0% biaxial strain", "the barrier to uniform reversal by the layered hexagonal structure, in meV per formula unit": {"r²SCAN+rVV10": -113.9, "r²SCAN": -110.4, "PBEsol": -112.0, "LDA": -118.0, "HSE06": -111.8, "methods_agree_on_the_sign": "yes"}, "the barrier on the lowest free path found, in meV per formula unit": {"r²SCAN+rVV10": -7.2, "r²SCAN": -6.8, "PBEsol": -7.3, "LDA": -7.6, "HSE06": -7.0, "methods_agree_on_the_sign": "yes"}, "the polarisation that reverses by the layered hexagonal structure, in μC/cm²": {"r²SCAN+rVV10": -9.2, "r²SCAN": -9.0, "PBEsol": -9.7, "LDA": -10.0, "methods_agree_on_the_sign": "yes"}}, "r²SCAN+rVV10_structure_at_the_top_by_the_layered_hexagonal_structure": {"cell_A": [[9.367, 0.0, 0.0], [0.0, 10.817, 0.0], [0.0, 0.0, 8.862]], "fractional_positions": {"Al": "0.9979 0.9985 0.9723; 0.1648 0.2500 0.9700; 0.9977 0.1669 0.2299; 0.1688 0.4167 0.2178; 0.0083 0.9986 0.4707; 0.1768 0.2473 0.4731; 0.0008 0.1662 0.7135; 0.1793 0.4172 0.7227; 0.9996 0.5005 0.9697; 0.1672 0.7482 0.9738; 0.9941 0.6674 0.2290; 0.1710 0.9173 0.2163; 0.0088 0.5013 0.4727; 0.1782 0.7481 0.4688; 0.0033 0.6680 0.7138; 0.1737 0.9167 0.7263; 0.3349 0.0000 0.9718; 0.5022 0.2546 0.9859; 0.3344 0.1612 0.2152; 0.4972 0.4264 0.2211; 0.4888 0.2539 0.4613; 0.3382 0.1709 0.7307; 0.3393 0.4959 0.9767; 0.5044 0.7475 0.9589; 0.3418 0.6636 0.2142; 0.5018 0.9100 0.2139; 0.4935 0.7471 0.4833; 0.3379 0.6547 0.7270; 0.4957 0.9196 0.7283; 0.6682 0.0015 0.9720; 0.8327 0.2523 0.9707; 0.6658 0.1682 0.2302; 0.8280 0.4268 0.2309; 0.6549 0.0019 0.4714; 0.8319 0.2534 0.4731; 0.6605 0.1757 0.7142; 0.8265 0.4182 0.7129; 0.6652 0.5016 0.9702; 0.8302 0.7483 0.9602; 0.8272 0.9099 0.2312; 0.6495 0.5032 0.4754; 0.8277 0.7476 0.4827; 0.6606 0.6614 0.7190; 0.8314 0.9187 0.7123", "B": "0.3344 0.9977 0.4715; 0.4979 0.4150 0.7274; 0.3353 0.4978 0.4634; 0.6668 0.6674 0.2250", "N": "0.9985 0.9954 0.2302; 0.1685 0.2489 0.2299; 0.0011 0.1697 0.4693; 0.1954 0.4257 0.4767; 0.0027 0.9979 0.7126; 0.1684 0.2496 0.7130; 0.9989 0.1655 0.9739; 0.1642 0.4159 0.9643; 0.0019 0.4989 0.2307; 0.1711 0.7493 0.2288; 0.0016 0.6723 0.4661; 0.1951 0.9257 0.4723; 0.0029 0.4994 0.7116; 0.1734 0.7466 0.7136; 0.9993 0.6671 0.9766; 0.1629 0.9141 0.9700; 0.3371 0.9962 0.1934; 0.4984 0.2516 0.2306; 0.3359 0.1391 0.4727; 0.4715 0.4275 0.4462; 0.3350 0.0054 0.7499; 0.4964 0.2754 0.7158; 0.3351 0.1727 0.9730; 0.5087 0.4164 0.0015; 0.3272 0.5019 0.1951; 0.5247 0.7372 0.2259; 0.3353 0.6388 0.4725; 0.4721 0.9231 0.4686; 0.3616 0.4852 0.7459; 0.4931 0.7534 0.7164; 0.3356 0.6678 0.9691; 0.5062 0.9128 0.9733; 0.6644 0.0009 0.2298; 0.8306 0.2564 0.2242; 0.6612 0.1725 0.4749; 0.8279 0.4232 0.4741; 0.6626 0.0046 0.7136; 0.8341 0.2507 0.7194; 0.6653 0.1678 0.9694; 0.8321 0.4199 0.9695; 0.6666 0.5283 0.2291; 0.8072 0.7372 0.2230; 0.6620 0.6674 0.5025; 0.8303 0.9170 0.4703; 0.6390 0.4827 0.7159; 0.8355 0.7501 0.7198; 0.6670 0.6637 0.9408; 0.8321 0.9155 0.9731"}}, "run_times": ["one route's r²SCAN+rVV10 relaxations and elastic bands in our DFT code, with starts and steps from PET-MAD (96 atoms): 637 s on 8 vCPUs (AMD EPYC).", "a search for paths with PET-MAD, and its r²SCAN+rVV10 saddles in our DFT code, 2 runs (96 atoms): 2,488 to 5,599 s each on 16 vCPUs (AMD EPYC).", "r²SCAN+rVV10 single points in our DFT code, with a search for lower electronic states and Bader charges (96 atoms): 103 s on 16 vCPUs (AMD EPYC).", "the phases, bands and saddle relaxed again in r²SCAN, in our DFT code, with steps from PET-MAD (96 atoms): 458 s on 8 vCPUs (AMD EPYC).", "r²SCAN single points in our DFT code, with a search for lower electronic states (96 atoms): 22 s on 16 vCPUs (AMD EPYC).", "the phases, bands and saddle relaxed again in PBEsol, in our DFT code, with steps from PET-MAD (96 atoms): 282 s on 8 vCPUs (AMD EPYC).", "PBEsol single points in our DFT code, with a search for lower electronic states (96 atoms): 33 s on 16 vCPUs (AMD EPYC).", "the phases, bands and saddle relaxed again in LDA, in our DFT code, with steps from PET-MAD (96 atoms): 321 s on 8 vCPUs (AMD EPYC).", "LDA single points in our DFT code, with a search for lower electronic states (96 atoms): 28 s on 16 vCPUs (AMD EPYC).", "HSE06 single points in our DFT code, with a search for lower electronic states (96 atoms): 25 s on one H200.", "r²SCAN+rVV10 single points in our DFT code, with a search for lower electronic states and Berry phases (96 atoms): 75 s on 16 vCPUs (AMD EPYC).", "r²SCAN single points in our DFT code, with a search for lower electronic states and Berry phases (96 atoms): 67 s on 16 vCPUs (AMD EPYC).", "PBEsol single points in our DFT code, with a search for lower electronic states and Berry phases (96 atoms): 58 s on 16 vCPUs (AMD EPYC).", "LDA single points in our DFT code, with a search for lower electronic states and Berry phases (96 atoms): 58 s on 16 vCPUs (AMD EPYC)."]}